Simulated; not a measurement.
{"formula": "CaMg5Sn2", "space_group": "Immm", "property": "relaxed structure and formation energy", "method": {"name": "r²SCAN", "program": "dft", "known_error": "On alloys and other crystals with few anions or none in our tests, it missed measured formation enthalpies by 0.05 eV per atom and volumes by 1.5% on average. Its competing phases and elements may have used any of our builds. Put on one zero, their energies agreed within 0.13 meV per atom in nine of ten, but about one magnetic run in fifty ended in another state."}, "notes": ["A learned potential took the relaxation's first steps, and DFT finished it. No distortion of lower symmetry was looked for, except any that an order of spins or orbitals brings, so the crystal may be unstable against one.", "The values with spin–orbit coupling rest on a further run, with no atom moved. All the others leave it out.", "The hull is built from a list of measured and predicted phases of these elements, in the same method. Most of those were relaxed by a learned potential and then loosely by DFT, which in a few left the potential's cell as it was.", "The states at the Fermi level are averaged over about 0.1 eV.", "A label such as Mg1 counts that element's sites, in the structure's order.", "The formation energy is relative to fcc Ca, hcp Mg and grey Sn.", "Our list of phases has no other structure of this formula, so none was compared.", "r²SCAN puts grey tin, the reference for Sn, about 0.1 eV per atom too far below white tin, the metal (against the real difference in Mehl et al., arXiv:2010.07168). So a metal's formation energy can be about 0.1 eV too high for each Sn atom, as our fit to measured intermetallics also finds, with a wide scatter. That changes its energy above the hull only where elemental Sn is a competing phase."], "structure": {"cell": {"a": 4.454, "b": 8.533, "c": 10.792}, "sites": [["Ca", "2a", 0, 0, 0], ["Mg", "2d", 0.5, 0, 0.5], ["Mg", "8l", 0, 0.1808, 0.3546], ["Sn", "4j", 0.5, 0, 0.23]], "relaxed_in": "r²SCAN", "before_relaxation": {"source": "a calculated one from the Alexandria database", "space_group": "Immm", "cell": {"a": 4.447, "b": 8.58, "c": 10.897}, "sites": [["Ca", "2a", 0, 0, 0], ["Mg", "2d", 0.5, 0, 0.5], ["Mg", "8l", 0, 0.1818, 0.3566], ["Sn", "4j", 0.5, 0, 0.2301]]}}, "values": {"formation_energy_eV_per_atom": -0.257, "energy_above_hull_meV_per_atom": 84, "cohesive_energy_eV_per_atom": 2.4, "band_gap_eV": 0.0, "states_at_fermi_level_per_eV_per_atom": 0.33, "unenhanced_sommerfeld_coefficient_mJ_per_K2_per_mol_of_atoms": 0.79, "density_g_per_cm3": 3.23, "volume_Å3_per_atom": 25.64, "magnetic_order": "none", "formation_energy_with_spin_orbit_eV_per_atom": -0.258, "band_gap_with_spin_orbit_eV": 0.0, "states_at_fermi_level_with_spin_orbit_per_eV_per_atom": 0.34, "dimensions_of_bonding": 3, "is_polar": false, "nearest_neighbours_Å": {"Mg–Sn": 2.87, "Ca–Sn": 3.33}, "neighbours": {"Ca": "4 Sn at 3.33 Å and 8 Mg at 3.85 Å", "Mg1": "2 Sn at 2.91 Å and 8 Mg at 3.13 Å", "Mg2": "3 Sn (1 at 2.87 and 2 at 3.02 Å), 6 Mg at 3.09 to 3.38 Å and 2 Ca at 3.85 Å", "Sn": "7 Mg (2 at 2.87, 1 at 2.91 and 4 at 3.02 Å) and 2 Ca at 3.33 Å"}, "lowest_mixture_of_other_formulas": [{"formula": "Mg2Sn", "space_group": "Fm-3m", "share_of_atoms": 0.375, "formation_energy_eV_per_atom": -0.26, "structure_is_from": "the Materials Project"}, {"formula": "CaMgSn", "space_group": "Pnma", "share_of_atoms": 0.375, "formation_energy_eV_per_atom": -0.65, "structure_is_from": "the Materials Project"}, {"formula": "Mg", "share_of_atoms": 0.25}], "energy_above_that_mixture_meV_per_atom": 84}, "notes_on_the_results": {"notes": ["No moments survive from a start with parallel spins."]}, "run_times": {"relaxation_and_ground_state": ["The learned potential PET-MAD, first guess at the structure, which DFT may not use (8 atoms): 12 s on 4 vCPUs (AMD EPYC).", "r²SCAN single point, 4 runs (8 atoms): from 7 s (160 k-points, light settings) to 26 s (540 k-points) on 4 vCPUs (AMD EPYC), summing to 70 s.", "r²SCAN relaxation (8 atoms, 288 k-points, 5 steps): 12 s on 16 vCPUs (AMD EPYC).", "r²SCAN single point with band energies (8 atoms, 288 k-points, bands at 193 k-points): 12 s on 16 vCPUs (AMD EPYC).", "r²SCAN single point with density of states (8 atoms, 135 k-points, 1,080-point k-mesh for the density of states): 11 s on 16 vCPUs (AMD EPYC).", "r²SCAN+SOC single point with density of states (8 atoms, 135 k-points, 1,080-point k-mesh for the density of states): 23 s on 16 vCPUs (AMD EPYC).", "Together these used 21 vCPU-minutes."]}}